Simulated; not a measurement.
{"formula": "CeGdO2Te", "space_group": "I4mm", "property": "relaxed structure and formation energy", "method": {"name": "r²SCAN", "program": "dft", "known_error": "On oxides and halides in our tests, it missed measured formation enthalpies by 0.07 eV per atom and volumes by 1% on average."}, "notes": ["A learned potential took the relaxation's first steps, and DFT finished it. No distortion of lower symmetry was looked for, except any that an order of spins or orbitals brings, so the crystal may be unstable against one.", "The values with spin–orbit coupling rest on a further run, with no atom moved and the spins started along c. All the others leave it out.", "The hull is built from a list of measured and predicted phases of these elements, in the same method. Most of those were relaxed by a learned potential and then loosely by DFT, which in a few left the potential's cell as it was.", "Our list of phases has no other structure of this formula, so none was compared.", "r²SCAN leaves the 4f electron of trivalent Ce at the Fermi level, which can make an insulator a metal. A partly filled 4f shell has several states in r²SCAN, and a calculation can end in one that is up to 0.1 eV per atom above the lowest.", "Its gap is called direct or indirect in the zone of the magnetic cell, which is twice as large as the crystal's primitive cell and folds its bands.", "Beside the open 4f shell of trivalent Ce, Eu or Yb, the gap in r²SCAN usually opens at the 4f levels, and was 4 to 8 times too narrow in our tests on five oxides.", "r²SCAN can choose the wrong magnetic order, or give one to a crystal that really has none.", "The moment on Ce is the spin alone, without the orbital moment, which opposes the spin and is usually larger."], "values": {"formation_energy_eV_per_atom": -3.194, "energy_above_hull_meV_per_atom": 7, "cohesive_energy_eV_per_atom": 6.38, "band_gap_eV": 0.69, "gap_is_direct": false, "least_direct_gap_eV": 0.73, "density_g_per_cm3": 7.34, "volume_Å3_per_atom": 20.67, "magnetic_order": "antiferromagnetic", "kind_of_order_is_decided_in_this_method": true, "net_moment_μB_per_formula_unit": 0.0, "formation_energy_with_spin_orbit_eV_per_atom": -3.19, "band_gap_with_spin_orbit_eV": 0.65, "dimensions_of_bonding": 3, "is_polar": true, "nearest_neighbours_Å": {"Gd–O": 2.29, "Ce–O": 2.35, "Gd–Te": 3.49}, "neighbours": {"Ce": "4 O at 2.35 Å and 4 Te at 3.52 Å [CeO₄Te₄ square antiprism]", "Gd": "4 O at 2.29 Å and 4 Te at 3.49 Å [GdO₄Te₄ square antiprism]", "O": "2 Gd at 2.29 Å and 2 Ce at 2.35 Å", "Te": "4 Gd at 3.49 Å and 4 Ce at 3.52 Å"}, "shortest_distances_of_other_pairs_Å": {"Ce–Gd": 3.66}, "lowest_mixture_of_other_formulas": [{"formula": "Ce2O2Te", "space_group": "I4/mmm", "share_of_atoms": 0.5, "formation_energy_eV_per_atom": -3.214, "structure_is_from": "the Materials Project"}, {"formula": "Gd2O2Te", "space_group": "I4/mmm", "share_of_atoms": 0.5, "formation_energy_eV_per_atom": -3.189, "structure_is_from": "the Materials Project"}], "energy_above_that_mixture_meV_per_atom": 7}, "structure": {"cell": {"a": 4.019, "c": 12.793}, "sites": [["Ce", "2a", 0, 0, 0], ["Gd", "2a", 0, 0, 0.3196], ["O", "4b", 0, 0.5, 0.4055], ["Te", "2a", 0, 0, 0.6617]], "relaxed_in": "r²SCAN", "before_relaxation": {"source": "a calculated one from the Open Quantum Materials Database", "space_group": "I4mm", "cell": {"a": 4.031, "c": 12.809}, "sites": [["Ce", "2a", 0, 0, 0], ["Gd", "2a", 0, 0, 0.3187], ["O", "4b", 0, 0.5, 0.4008], ["Te", "2a", 0, 0, 0.6579]]}}, "notes_on_the_results": {"notes": ["Through its 4 O and 4 Te, Ce shares faces with 4 Ce and 1 Gd, edges with 8 Gd, and corners with 4 Ce and 4 Gd. Through its 4 O and 4 Te, Gd shares faces with 1 Ce and 4 Gd, edges with 8 Ce, and corners with 4 Ce and 4 Gd.", "The formation energy is relative to fcc Ce, ferromagnetic hcp Gd, O₂ molecules and trigonal Te.", "In its magnetic order, a distortion strains the crystal by up to 0.3% and shifts atoms by up to 0.03 Å, which is averaged out in the structure that is given. Before that averaging, Ce has 4 O (1 at 2.32, 2 at 2.35 and 1 at 2.37 Å)."]}, "run_times": {"relaxation_and_ground_state": ["The learned potential PET-OMat, first guess at the structure, which DFT may not use (5 atoms): 12 s on 4 vCPUs (AMD EPYC).", "r²SCAN single point, 13 runs (spin-polarised): from 21 s (5 atoms, 147 k-points, light settings) to 1.8 min (10 atoms, 72 k-points, light settings) on 4 vCPUs (Intel Xeon), summing to 11 min.", "r²SCAN single point (10 atoms, 200 k-points, spin-polarised): 32 s on 16 vCPUs (AMD EPYC).", "r²SCAN relaxation (5 atoms, 200 k-points, spin-polarised, 6 steps): 2.1 min on 4 vCPUs (Intel Xeon).", "r²SCAN relaxation (10 atoms, 108 k-points, spin-polarised, 7 steps): 2.3 min on 16 vCPUs (Intel Xeon).", "r²SCAN single point with band energies, 3 runs (10 atoms, 200 k-points, spin-polarised): from 34 s (bands at 29 k-points) to 97 s (bands at 181 k-points) on 16 vCPUs, summing to 2.8 min.", "r²SCAN single point with band energies (10 atoms, 60 k-points, bands at 12 k-points, spin-polarised): 1.8 min on 4 vCPUs (Intel Xeon).", "r²SCAN+SOC single point with band energies (10 atoms, 60 k-points, bands at 12 k-points): 78 s on 16 vCPUs (AMD EPYC).", "Together these used 2.8 vCPU-hours."]}}